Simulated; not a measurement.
{"formula": "Sc4Ni2Sn5", "space_group": "P2/m", "property": "orbital make-up of the electronic states", "method": {"name": "r²SCAN, with Löwdin's projections of the states", "program": "our DFT code", "known_error": "In our tests on 61 crystals, our DFT code and VASP agreed within 0.05 eV on a centre and 1 point on a share nine times in ten, but another choice of orbitals often changes a share by 10 to 60% of itself, and typically moves a centre by 0.1 eV, or by 0.3 for an early metal's d and 0.7 for a metal's p."}, "notes": ["Our DFT code projects the states on free atoms' orbitals, made orthogonal by Löwdin's method, and our own script averages over energy, so counts and shares are approximate.", "A shell's centre is the mean energy of the middle 80% of its filled states, over all its element's atoms, and its marks are the means around their 10% and 90% points. Its count includes its share of the bonds, so a formally empty shell has one too.", "Energies are from the Fermi level, and states are counted down to −12 eV, or −17 for Sc 3d, Sn 5s and Sn 5p. A shell may have gaps between its marks, so its centre is a mean and needn't be a level. Weight in a distant band can pull a mark far out, and the centre too.", "Densities of states are of both spins, and are converged to about 5%, except beside narrow peaks and in dips. Those at the Fermi level are averaged over about 0.1 eV, so beside a steep edge they take in its tail.", "The rest of the states lies in shells that aren't named, such as most elements' outer s, or in no orbital, as between the atoms. Most metals' empty p shells aren't projected on, so their neighbours' counts and shares take in part of that weight.", "The d shell of Sc is wide enough to take in part of the neighbours' states, so its weight in the filled states and at the Fermi level can be too high.", "These states are calculated without spin–orbit coupling, which would split Sn 5p."], "values": {"filled_shells": {"Sc 3d": {"electrons_per_atom": 2.0, "centre_eV": -2.12, "lower_mark_eV": -5.5, "upper_mark_eV": -0.4}, "Ni 3d": {"electrons_per_atom": 8.9, "centre_eV": -2.18, "lower_mark_eV": -3.0, "upper_mark_eV": -1.3}, "Sn 5s": {"electrons_per_atom": 1.5, "centre_eV": -7.7, "lower_mark_eV": -10.1, "upper_mark_eV": -2.9}, "Sn 5p": {"electrons_per_atom": 2.8, "centre_eV": -3.24, "lower_mark_eV": -7.2, "upper_mark_eV": -0.9}}, "states_at_the_fermi_level_per_eV_per_atom": 0.5, "mean_states_per_eV_per_atom_in_ranges_from_the_fermi_level": {"−1.5 to 0 eV": 0.59, "−0.3 to 0 eV": 0.46, "0 to 0.3 eV": 0.49, "0 to 1.5 eV": 0.74}, "shares_at_the_fermi_level_percent": {"Sc 3d": 46, "Sn 5p": 26, "Ni 3d": 14, "Sn 5s": 4, "the rest": 10}, "states_at_the_fermi_level_per_eV_per_atom_of_its_element": {"Sc 3d": 0.64, "Ni 3d": 0.39, "Sn 5s": 0.048, "Sn 5p": 0.29}}, "structure": {"cell": {"a": 7.402, "b": 3.374, "c": 9.067, "beta": 93.13}, "sites": [["Sc", "2m", 0.2974, 0, 0.5684], ["Sc", "2m", 0.2971, 0, 0.1504], ["Ni", "2n", 0.4208, 0.5, 0.3695], ["Sn", "1b", 0, 0.5, 0], ["Sn", "2n", 0.0491, 0.5, 0.3384], ["Sn", "2n", 0.3646, 0.5, 0.8579]], "relaxed_in": "r²SCAN", "starting_structure": "a calculated one from the Alexandria database"}, "ground_state": {"method": "r²SCAN", "program": "our DFT code", "energy_above_hull_meV_per_atom": 72, "magnetic_order": "none"}, "notes_on_the_results": {"notes": ["Within 1.5 eV of the Fermi level the density of states, per eV and atom and averaged over about 0.1 eV, is highest (1.39) at the upper end of that range. Within 1.5 eV of the Fermi level it is lowest (0.44) at −0.25 eV."]}, "run_times": {"this_property": ["Our DFT code, r²SCAN single point with density of states (11 atoms, 220 k-points, 1,368-point k-mesh for the density of states): 37 s on 16 vCPUs (AMD EPYC)."]}}